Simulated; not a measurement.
{"formula": "Mg2Co3Sb", "space_group": "R-3m", "property": "Bader charges", "method": {"name": "r²SCAN, with Bader's analysis of the density", "program": "our DFT code", "known_error": "In our tests on over 100 crystals, our DFT code's and VASP's mean charges of an element differed by 0.01 e in the median, and by about 0.3 e at most, in perchlorates, where our DFT code's match a calculation with all the electrons."}, "notes": ["A Bader charge is not an oxidation state: in a salt it's usually smaller, and in an alloy it also counts how the atoms share the space.", "Our own script averages the atoms' charges, and gives any maximum of the density on a bond between two like atoms of a non-metal or metalloid to those atoms.", "Electrons between the atoms, as in an electride, count as an atom's unless the density has a maximum there.", "The values leave out spin–orbit coupling.", "The remaining notes are on the crystal's structure and ground state.", "r²SCAN puts the magnetic metals Cr, Fe and Co too low in energy beside many of their compounds, so one that has been made can seem unstable, most of all where that element is among its competing phases.", "r²SCAN can give a metal moments that are too large, or that the real one lacks, and can choose the wrong order."], "values": {"mean_charges_e": {"Mg": 1.59, "Co": -0.73, "Sb": -0.98}, "mean_basin_volumes_Å3": {"Mg": 6.0, "Co": 18.0, "Sb": 26.1}}, "structure": {"cell": {"a": 5.032, "c": 12.588}, "sites": [["Mg", "6c", 0, 0, 0.3846], ["Co", "9d", 0.5, 0, 0.5], ["Sb", "3a", 0, 0, 0]], "relaxed_in": "r²SCAN", "starting_structure": "a guess, made by putting other elements into a structure that a learned potential had relaxed, and scaling its cell"}, "ground_state": {"method": "r²SCAN", "program": "our DFT code", "energy_above_hull_meV_per_atom": 223, "magnetic_order": "antiferromagnetic"}, "run_times": {"this_property": ["Our DFT code, r²SCAN single point with Bader charges (12 atoms, 512 k-points, spin-polarised): 22 s on 16 vCPUs (AMD EPYC)."]}}